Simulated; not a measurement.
{"formula": "IrI3", "space_group": "R-3", "property": "Mössbauer parameters", "of": {"nucleus": "193Ir"}, "method": {"name": "r²SCAN+rVV10", "program": "dft", "known_error": "These runs use's own PAW data, which differ from the ground state's."}, "notes": ["Spin–orbit coupling is left out, which can move the gradients at and beside Ir and I. In our tests it moved some heavy elements' by next to nothing, and Bi's in Bi₂Se₃ by over half.", "The remaining notes are on the crystal's structure and ground state.", "In our tests on compounds of Rh, Ir, Pd, Pt or Au with oxygen or a halogen, the gap in r²SCAN+rVV10 was typically 30 to 50% narrower than HSE06's, which may itself be too wide."], "values": {"sites": {"Ir": {"isomer_shift_mm_per_s": -1.47, "quadrupole_splitting_mm_per_s": 0.6, "Vzz_1e21_V_per_m2": 3.9, "asymmetry": 0, "Vzz_axis": "along c"}}}, "structure": {"cell": {"a": 6.827, "c": 19.474}, "sites": [["Ir", "6c", 0, 0, 0.166], ["I", "18f", 0.0023, 0.353, 0.4232]], "relaxed_in": "r²SCAN+rVV10", "starting_structure": "a calculated one from the Alexandria database"}, "ground_state": {"method": "r²SCAN+rVV10", "program": "dft", "energy_above_hull_meV_per_atom": 0, "magnetic_order": "none"}, "notes_on_the_results": {"notes": ["The parameters are for atoms at rest. Velocities are for the γ ray of 73 keV. The splitting has the sign of eQVzz, for the ground level's tabulated quadrupole moment Q of +751 mb (Stone, IAEA, INDC(NDS)-0833, 2021).", "By Löwdin's projections in the DFT code, Ir's d orbitals hold 8.03 electrons, and dxy + dx²−y² − (dxz + dyz)/2 − dz² is +0.01, with z along the axis of Vzz. These counts move charge from anions to cations, so they compare only between sites with like neighbours, and to about 0.03 electron. A positive imbalance makes Vzz more positive, but uneven p orbitals, which aren't counted, often outweigh it.", "The isomer shift is against Ir metal, from the density at the nucleus by a straight line that is fitted to the measured shifts of 7 sites. So few sites make the known error itself unsure, and five of them are complex ions, which we calculated in salts of our own choice."]}, "run_times": {"this_property": ["r²SCAN+rVV10 single point with electric field gradients (8 atoms, 196 k-points): 34 s on 4 vCPUs (Intel Xeon).", "r²SCAN+rVV10 single point (8 atoms, 196 k-points): 40 s on 4 vCPUs (Intel Xeon).", "Together these used 4.9 vCPU-minutes."]}}